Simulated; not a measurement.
{"formula": "CaPd2Al", "space_group": "P6_3/mmc", "property": "orbital make-up of the electronic states", "method": {"name": "r²SCAN, with Löwdin's projections of the states", "program": "our DFT code", "known_error": "In our tests on 61 crystals, our DFT code and VASP agreed within 0.05 eV on a centre and 1 point on a share nine times in ten, but another choice of orbitals often changes a share by 10 to 60% of itself, and typically moves a centre by 0.1 eV, or by 0.3 for an early metal's d and 0.7 for a metal's p."}, "notes": ["Our DFT code projects the states on free atoms' orbitals, made orthogonal by Löwdin's method, and our own script averages over energy, so counts and shares are approximate.", "A shell's centre is the mean energy of the middle 80% of its filled states, over all its element's atoms, and its marks are the means around their 10% and 90% points. Its count includes its share of the bonds, so a formally empty shell has one too.", "Energies are from the Fermi level, and states are counted down to −12 eV, or −17 for Al 3p. A shell may have gaps between its marks, so its centre is a mean and needn't be a level. Weight in a distant band can pull a mark far out, and the centre too.", "Densities of states are of both spins, and are converged to about 5%, except beside narrow peaks and in dips. Those at the Fermi level are averaged over about 0.1 eV, so beside a steep edge they take in its tail.", "The rest of the states lies in shells that aren't named, such as most elements' outer s, or in no orbital, as between the atoms. Most metals' empty p shells aren't projected on, so their neighbours' counts and shares take in part of that weight.", "The empty d shell of Ca is projected on for the shares, and not for the counts.", "The d shell of Ca is wide enough to take in part of the neighbours' states, so its weight at the Fermi level can be too high."], "values": {"filled_shells": {"Pd 4d": {"electrons_per_atom": 9.5, "centre_eV": -3.27, "lower_mark_eV": -4.7, "upper_mark_eV": -2.1}, "Al 3p": {"electrons_per_atom": 2.2, "centre_eV": -3.0, "lower_mark_eV": -5.0, "upper_mark_eV": -0.4}}, "states_at_the_fermi_level_per_eV_per_atom": 0.39, "mean_states_per_eV_per_atom_in_ranges_from_the_fermi_level": {"−1.5 to 0 eV": 0.35, "−0.3 to 0 eV": 0.36, "0 to 0.3 eV": 0.42, "0 to 1.5 eV": 0.43}, "shares_at_the_fermi_level_percent": {"Al 3p": 34, "Pd 4d": 18, "Ca 3d": 18, "the rest": 30}, "states_at_the_fermi_level_per_eV_per_atom_of_its_element": {"Ca 3d": 0.28, "Pd 4d": 0.14, "Al 3p": 0.54}}, "structure": {"cell": {"a": 4.32, "c": 9.635}, "sites": [["Ca", "2c", "1/3", "2/3", 0.25], ["Pd", "4f", "1/3", "2/3", 0.5657], ["Al", "2a", 0, 0, 0]], "relaxed_in": "r²SCAN", "starting_structure": "a calculated one from the Alexandria database"}, "ground_state": {"method": "r²SCAN", "program": "our DFT code", "energy_above_hull_meV_per_atom": 50, "magnetic_order": "none"}, "notes_on_the_results": {"notes": ["Within 1.5 eV of the Fermi level the density of states, per eV and atom and averaged over about 0.1 eV, is highest (0.57) at +0.60 eV. Within 1.5 eV of the Fermi level it is lowest (0.27) at +1.20 eV."]}, "run_times": {"this_property": ["Our DFT code, r²SCAN single point with density of states, 2 runs (8 atoms, 400 k-points, 2,268-point k-mesh for the density of states): 30 to 34 s each on 4 vCPUs (AMD EPYC).", "Of these, the runs added for the analysis of the shells (methods run: r²SCAN) used 2.3 vCPU-minutes.", "Of these, the runs added for the analysis of the Fermi level (methods run: r²SCAN) used 2.0 vCPU-minutes.", "A calculation may also rest on runs that weren't added for it."]}}